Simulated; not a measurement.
{"material": "Pm-3m TiRu(100) on I4/mmm PbF₄(001)", "family": "metals on semiconductors and insulators", "design": {"substrate": "PbF4", "film": "TiRu", "fit": 1}, "method": "One abrupt interface between two stoichiometric slabs in vacuum, at 0 K, with the film strained to the substrate. Indices are on the axes of each space group's standard setting. Each crystal was relaxed beforehand in r²SCAN+rVV10 in VASP. The learned potential PET-MAD ranked its faces and endings, and with D3 chose the arrangement, and but for magnetic metals and some other magnets set the film's thinning and inner displacements and each slab's far face, which DFT holds as they are. r²SCAN+rVV10 in our DFT code (PAW, 480 eV, dipole correction) relaxed up to 6 Å on each side of the interface, and the same atoms of each slab alone, for up to three pairs of endings. The values are those of the pair with the highest work of separation less the cost of its two cuts, which is the potential's less what the bare slabs gain in DFT. Band edges are those of the unstrained bulk crystals in HSE06, plus any spin–orbit shift from r²SCAN in VASP, lined up by the atoms' potentials in each slab's middle, and followed to the interface along any field there.", "check_against_measurements": {"summary": "The barriers were compared with published measurements on 249 pairs, whatever face was measured and with a pair's two barriers related by its measured gap, and were 0.45 eV off for electrons and 0.53 for holes (root mean square), with the largest misses on wide gaps. Their differences between two substrates under one metal beat predicting none, though for electrons only narrowly without the gaps of over 5 eV, but those between two metals on one substrate didn't: they were 0.44 eV off against 0.38, though 70% of those measured at 0.2 eV or more had the right sign. The works were compared with those of 62 pairs, mostly from liquid drops on ceramics or glass and then raised by 28% (the median by which the solid metals' calculated surface energies exceed their liquids' measured surface tensions), and were 0.76 J/m² too high on average, most of all on nitrides, SiC and diamond, and their differences were worse than predicting none (1.04 against 0.54 J/m²). The dipole is unchecked. Where two metals' barriers were calculated to differ by 0.65 eV or more, the measured difference was typically a third of that, so a ranking of metals is the calculation's, and may not hold in real contacts. The 25 electron barriers that were calculated at 0.6 eV or less, with 1.5 eV or more for holes, were 0.5 eV too low on average. About a fifth of the library was added after this comparison: most of its magnets, ordered alloys and semimetals, every crystal of over 24 atoms, and those with Pr, Nd or a noble gas. Eleven electron barriers with those metals, seven of them Cr's, were then 0.77 eV off, or 0.43 without Cr on BN, which was 2.2 eV too low. Three more were stopped unfinished.", "properties": {"electron barrier": {"bar": "missed, with an error in a change of substrate of 0.63 eV, against a bar of 0.40 and 1.31 for predicting no change", "least_change_taken_as_resolved": "0.65 eV"}, "hole barrier": {"bar": "missed, with an error in a change of substrate of 0.80 eV, against a bar of 0.40 and 1.71 for predicting no change", "least_change_taken_as_resolved": "0.8 eV"}}, "failed": {"a barrier's change between two metals on one substrate": "an error of 0.44 eV, against a bar of 0.40 and 0.38 for predicting no change", "work of separation": "an error in a change of 1.04 J/m², against a bar of 0.45 and 0.54 for predicting no change"}}, "known_limit": "Against measurements of liquid metals on crystals with a gap, this method's works of separation did worse than predicting no change. They are those of ideal, clean faces, and can be many times the measured ones, above all on diamond, SiC and nitrides. Our DFT code often warns that a k-mesh, which is shifted off Γ, lacks the crystal's symmetry. For 107 bulk crystals with that warning, the HSE06 gaps were within 0.1 eV of VASP's. Its effect on the slabs is untested.", "warnings": ["Nothing tests how far the two crystals would react in time, or whether this interface could be grown. Other faces, endings or oxygen contents can give very different values."], "caution": "Some of these results are doubtful; see the notes after them.", "substrate": {"formula": "PbF4", "space_group": "I4/mmm", "lattice_lengths_A": [4.281, 4.281, 7.691], "face": "(001)", "cells_in_the_ending": 1, "outer_planes_before_relaxing": "F, PbF₂ at 2.0 Å", "on_the_relaxed_bare_face": "each element's outermost atom lies at a depth of 0.0 Å for F and 2.0 Å for Pb", "hse06_gap_eV": 3.76, "r2scan_rvv10_gap_without_spin_orbit_coupling_eV": 2.58, "spin_orbit_coupling_included": true, "bare_ionisation_energy_eV": 12.16, "bare_electron_affinity_eV": 8.41}, "film": {"formula": "TiRu", "space_group": "Pm-3m", "lattice_lengths_A": [3.064, 3.064, 3.064], "face": "(100)", "cells_in_the_ending": 1, "outer_planes_before_relaxing": "Ti, Ru at 1.5 Å", "on_the_relaxed_bare_face": "each element's outermost atom lies at a depth of 0.0 Å for Ti and 1.4 Å for Ru", "note": "The lattice lengths are the unstrained crystal's, and the bare levels the strained film's.", "bare_work_function_eV": 4.14}, "fit": "2 cells of TiRu(100) on 1 of PbF₄(001), with [01-1] along [100], in 18.3 Å² and 41 atoms; the film is strained by −1.2% and −1.2% in the plane and +0.5% along its normal", "values": {"electron_barrier_eV": 0.0, "hole_barrier_eV": 3.75, "work_of_separation_J_per_m2": 7.85, "shortest_distance_across_A": 1.94, "interface_dipole_eV": -4.27}, "standard_errors": {"electron_barrier_eV": 0.2, "hole_barrier_eV": 0.2, "interface_dipole_eV": 0.2}, "definitions": {"electron_barrier_eV": "The substrate's conduction edge less the Fermi level.", "hole_barrier_eV": "The Fermi level less the substrate's valence edge.", "work_of_separation_J_per_m2": "The energy to part the interface into two relaxed slabs, with the film still strained.", "shortest_distance_across_A": "The shortest distance between an atom of the substrate and one of the film.", "interface_dipole_eV": "How far joining raises the film's levels against the substrate's, from where a common vacuum level puts them.", "standard_errors": "Rough allowances for tied endings, a field in a slab, charge in r²SCAN's bands or a semimetal's gap on the k-mesh. They aren't statistical, and leave out the method's own error."}, "search": ["the learned potential PET-MAD, with D3's dispersion, relaxed 32 placings of 2 pairs of endings, and has a work of separation of 8.35 J/m² for this one", "PbF₄ ends, before relaxing and in one cell of its face, in F, PbF₂ at 2.0 Å", "TiRu ends, before relaxing and in one cell of its face, in Ti, Ru at 1.5 Å"], "other_endings": [], "bonding": "shortest distance across 1.94 Å (Ti–F, the film's atom first); contacts within 1.17 times their covalent radii and 0.7 Å of both atoms' shortest: Ti–F 32.7 per nm² at 1.94–2.03 Å", "structure": {"cell_A": [[4.281, 0.0, 0.0], [0.0, 4.281, 0.0], [0.0, 0.0, 44.8]], "symbols": "F Pb F F F F Pb F F F F Pb F F F F Pb F F F F Pb F F F Ru Ti Ru Ti Ru Ti Ru Ti Ru Ti Ru Ti Ru Ti Ru Ti", "substrate_atoms": 25, "positions_from_the_learned_potential_A": [[4.27, 0.0, 6.82], [4.28, 0.0, 8.77], [4.27, 2.14, 8.73], [2.14, 4.28, 8.73], [2.14, 2.14, 10.79], [0.0, 0.0, 10.74], [2.14, 2.14, 12.77], [2.14, 0.0, 12.77], [0.0, 2.14, 12.77], [0.0, 0.0, 14.63], [2.14, 2.14, 14.75], [0.0, 0.0, 16.61], [0.0, 2.14, 16.61], [2.14, 0.0, 16.61], [2.14, 2.14, 18.48], [4.28, 4.28, 18.59], [2.14, 2.14, 20.46], [2.14, 0.0, 20.46], [0.0, 2.14, 20.46], [4.27, 4.05, 22.96], [2.17, 1.99, 22.76], [4.28, 1.96, 23.82], [2.45, 1.12, 26.09], [0.73, 3.67, 26.1], [2.89, 3.24, 25.95], [3.83, 2.32, 37.98], [3.83, 0.17, 36.73], [3.83, 2.32, 35.09], [3.83, 0.18, 33.61], [3.82, 2.32, 32.05], [3.82, 0.17, 30.52], [3.81, 2.32, 28.96], [3.7, 0.12, 27.33], [1.69, 0.18, 37.98], [1.69, 2.31, 36.73], [1.69, 0.18, 35.09], [1.69, 2.32, 33.61], [1.68, 0.18, 32.06], [1.68, 2.32, 30.51], [1.67, 0.18, 29.03], [1.73, 2.43, 27.33]], "relaxed_positions_A": [[4.27, 0.0, 6.82], [4.28, 0.0, 8.77], [4.27, 2.14, 8.73], [2.14, 4.28, 8.73], [2.14, 2.14, 10.79], [0.0, 0.0, 10.74], [2.14, 2.14, 12.77], [2.14, 0.0, 12.77], [0.0, 2.14, 12.77], [0.0, 0.0, 14.63], [2.14, 2.14, 14.75], [0.0, 0.0, 16.61], [0.0, 2.14, 16.61], [2.14, 0.0, 16.61], [2.14, 2.14, 18.48], [4.28, 4.28, 18.59], [2.14, 2.14, 20.46], [2.14, 0.0, 20.46], [0.0, 2.14, 20.46], [4.25, 4.04, 22.96], [2.16, 1.99, 22.76], [4.26, 1.97, 23.84], [2.47, 1.14, 26.06], [0.72, 3.65, 26.07], [2.88, 3.26, 25.93], [3.81, 2.33, 37.98], [3.81, 0.19, 36.73], [3.81, 2.33, 35.08], [3.81, 0.19, 33.61], [3.81, 2.33, 32.03], [3.82, 0.18, 30.49], [3.82, 2.32, 28.95], [3.71, 0.12, 27.31], [1.67, 0.19, 37.98], [1.67, 2.33, 36.73], [1.67, 0.19, 35.08], [1.67, 2.33, 33.61], [1.67, 0.19, 32.04], [1.68, 2.32, 30.49], [1.68, 0.18, 29.0], [1.74, 2.43, 27.31]], "largest_force_eV_per_A": 0.01}, "notes_on_the_results": {"warnings": ["The Fermi level has reached r²SCAN's own conduction band, whose carriers hold it back, so the barriers are less sure. The edges are read just behind the relaxed atoms.", "The joined cell has rearranged, moving an atom of F in PbF₄ by 2.7 Å, and another search could end elsewhere.", "The crystals have begun to react or mix, and the values include that. These atoms have lost at least half of their shortest bonds to their own crystal, and are bonded to the other: 3 F of PbF₄ (from Pb to Ti).", "The calculated cell of PbF₄ differs in shape from its measured one by over 5%, so the fit and the strains may not be the real crystal's."]}, "run_times": ["structure search with the learned potential PET-MAD and D3 (41 atoms): 139 s on 16 vCPUs (AMD EPYC).", "r²SCAN+rVV10 potentials and edges of a bulk crystal in our DFT code (5 atoms): 5 s on 16 vCPUs (AMD EPYC).", "HSE06 band edges of a bulk crystal in our DFT code (5 atoms): 6 s on 16 vCPUs (AMD EPYC).", "r²SCAN+rVV10 relaxation of a slab in our DFT code, 3 runs (16 to 41 atoms): 24 to 94 s each on 16 vCPUs (Intel Xeon).", "r²SCAN+rVV10 single point of a slab in our DFT code, 3 runs (16 to 41 atoms): 13 to 128 s each on 16 vCPUs (AMD EPYC, Intel Xeon)."]}